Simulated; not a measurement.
{"formula": "Cu2ZnSnSe3S", "space_group": "P1", "property": "second-order optical susceptibility", "method": {"name": "r²SCAN perturbation theory to third order, for the electrons at low frequency with the ions held", "program": "The DFT code, with our own scripts for the figures over directions", "known_error": "The error of these figures isn't known, since our tests against measurement counted no such run."}, "notes": ["The response has local fields but no excitons, and keeps r²SCAN's own gap, which is about 0.2 eV on its k-mesh, though a mesh can miss the band edges.", "Where a cation has a lone pair, as Pb, Bi and Sn can, r²SCAN can greatly overstate the polar distortion, as it did in PbTiO₃ and Sn₂P₂S₆.", "The values leave out spin–orbit coupling.", "The remaining notes are on the crystal's structure and ground state.", "The ground state's two gaps alone don't show whether spin–orbit coupling has inverted the bands.", "r²SCAN puts Cu's and Ag's filled d levels too high, so such a compound's gap is typically 0.6 to 1.1 eV too narrow, and can close."], "caution": "Some of these results are doubtful; see the notes after them.", "structure": {"cell": {"a": 5.624, "b": 5.628, "c": 6.874, "alpha": 114.06, "beta": 113.92, "gamma": 90.15}, "sites": [["Cu", "1a", 0, 0, 0], ["Cu", "1a", 0.2948, 0.7635, 0.5278], ["Zn", "1a", 0.5274, 0.4821, 0.0081], ["Sn", "1a", 0.7695, 0.2396, 0.5152], ["Se", "1a", 0.1619, 0.6408, 0.775], ["Se", "1a", 0.3737, 0.3729, 0.254], ["Se", "1a", 0.9129, 0.8533, 0.2542], ["S", "1a", 0.6445, 0.1124, 0.771]], "relaxed_in": "r²SCAN", "starting_structure": "a calculated one from the Materials Project"}, "values": {"powder_d_pm_per_V": null, "largest_d_with_pump_and_harmonic_polarised_alike_pm_per_V": null}, "ground_state": {"method": "r²SCAN", "program": "dft", "energy_above_hull_meV_per_atom": 16, "magnetic_order": "none"}, "notes_on_the_results": {"notes": ["This run failed a check, so its figures are only in these notes, as calculated, and aren't given as values. In r²SCAN the gap is only 0.19 eV, which is too small for us to rely on a response of third order. In r²SCAN the least direct gap is only 0.19 eV, which is too small for us to rely on a response of third order. The program's own bound on the numerical error of its third-order response, in r²SCAN, stayed over a quarter of the largest entry on the meshes that were tried.", "d = χ⁽²⁾/2 in pm/V, with x along a, y along b and z normal to both: d₂₂ = −312, d₂₃ = −180, d₁₄ = +177, d₁₆ = −82.5, d₁₁ = +68.0, d₁₂ = −64.0, d₃₂ = +50.4, d₁₃ = +27.7, d₃₃ = +11.1, d₃₁ = +7.02, and symmetry gives the rest.", "Kurtz and Perry's root mean square over orientations, as for a powder, is 268 pm/V. With the pump and its harmonic polarised alike, d reaches 519 pm/V, at θ = 59° from z and φ = −118° from x.", "The electrons' refractive index at low frequency is 3.469 for light polarised at θ = 57° from z and φ = 104° from x; 3.533 at θ = 71° from z and φ = −153° from x; 3.570 at θ = 39° from z and φ = −38° from x (x lies along a, and z is normal to a and b). Miller's ratio, the powder's d over the cube of the mean susceptibility of 11.4, is 0.180 pm/V.", "The k-points, the basis and the real-space grids leave an error of up to about 35% of the largest entry of χ⁽²⁾. That is the program's own bound, whose part from the k-points was 2 to 25 times the true error in our tests. Where copper's 3d shell is filled, it lies too high in r²SCAN, which tends to make the gap far too narrow, so the electrons' response may be several times too large."]}, "run_times": {"this_property": ["r²SCAN DFPT Raman tensors and χ⁽²⁾ with their ground state, 2 runs (8 atoms, 10×10×10 k-mesh for the field's response in a reduced basis): 92 min (180 k-points) and 2.8 h (4×4×4 k-mesh) on 16 vCPUs."]}}